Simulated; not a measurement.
{"film": "amorphous In–Ga–Zn oxide (In:Ga:Zn = 3:2:1)", "defect": "one N in place of an O", "series": "N atoms in place of O in amorphous In–Ga–Zn oxide (In:Ga:Zn = 3:2:1), from site to site", "method": "Plane-wave PAW DFT in our DFT code, at the one k-point (¼, ¼, ¼) and at the film's own fixed lattice. r²SCAN found the structures, with the middle of a smooth cutoff at 330 eV in the searches and then at 540 eV. HSE06, DD-PBE0 and HISS are single points at those structures, at 510 eV. DD-PBE0 has 1/ε∞ = 0.267 of exact exchange, by the film's calculated ε∞, and HISS is a double range-separated hybrid. An even number of electrons was relaxed without spin, and then tested for a lower magnetic state in r²SCAN, but not in the hybrids. \"HSE06, relaxed\" is no single point, but has each structure converged again in HSE06. At each charge DFT relaxed starting structures about the site. Where a first round of those gave a form of the wanted sort, with an even number of electrons, a learned potential proposed more. The lowest form of that sort was taken, which needn't be the lowest in the cell. Where hops were searched, it then settled, step by step, into any lower minimum that it reaches with its charge kept, either over less than 0.2 eV or, if that minimum is no hop away, by a way no higher than its lowest hop. The film wasn't annealed about it. At −1 it's the ion N³⁻ at the chosen O's site, or within 2.5 Å of it. At 0 that N has one hole, and at +1 it's bonded to a neighbouring O, wherever the two then lie. A lone N with two holes, or one that is bonded to several O, wasn't searched. A single hole counts as trapped if two atoms have at least 0.45 of its spin in r²SCAN, by Hirshfeld's moments. r²SCAN tends to spread a hole, and to distort the film too little about it. It may find none where a hybrid would, and the hybrids' single points may bind one too weakly. That, or a missed form, would make the correlation energy U too low. A formation energy has the Fermi level at the same method's conduction edge, counts N from ½N₂ and O from ½O₂ at rest, and has Kumagai and Oba's correction for a charge's images. A level (q/q′) is the Fermi level at which those charges' lowest forms tie. Unless they say otherwise, levels are counted from the same method's conduction edge in the perfect cell, with its atoms at rest, so a positive one is in the band. The valence edge is that cell's highest filled level, and a level under it means that the holes would rather be in the band. Two charges' forms may lie at different places, and what is calculated from both then includes the energy of that move. The edges are from a 2×2×2 mesh through Γ. Electrons that spread over more than a quarter of the atoms are the band's, and give no value. Atoms' charges and spins, lengths and harmonic wavenumbers are r²SCAN's, the last with all but the defect's own atoms held. A free energy adds the ideal gases, those atoms' modes and an O₂'s spin states, less the chosen O's three modes for each O of the film that those atoms include or replace, and no other change in the film's vibrations or edges. To see whether the glass itself had relaxed, each of r²SCAN's forms was undone and relaxed, which can miss a gain. A form one hop away wasn't, and may include one. It's the end of a hop that was recorded, and others may end lower. In, Ga and Zn count as bonded to O, F or N within 2.65, 2.35 and 2.5 Å, and to Cl within 0.35 more. Two anions are bonded within 2.1 Å, or 2.3 with Cl. A metal's count of O leaves out an added O₂. Its bond to O is broken or made if it passes that length by 0.15 Å on both sides. Coordinates are in Å from the middle of the defect's anions, or from the O that has most of a lone hole, as are a form's distances to the chosen site and to other forms. The film's change leaves out any atom that is added or taken out, with its bonds.", "film's_making": "The film is modelled by 8 cubic, periodic and stoichiometric cells of 174 atoms, with no surface and no hydrogen of their own. A learned potential cooled each from a melt, at 10 K/ps from 1,900 to 700 K, at no pressure. r²SCAN relaxed the cells to zero pressure, though a cube keeps a shear stress of about 1 GPa, and aged them: it put a vacancy (neutral, and +2) or a proton at each O, or a hydride beside each metal atom, relaxed, undid that and relaxed again, and kept any form that was over 0.04 eV lower with no O–O or metal–metal bond. A wider search can still find lower ones. A sputtered or ALD film isn't made so, and its structure may differ.", "known_errors": "At 30 sites of ten such defects in three compositions, r²SCAN's search was repeated with up to twice the starts and other random shakes. Of their 55 forms, 51 kept their energy within 0.05 eV. The other four differed by 0.3 to 0.5 eV (20 to 35% of r²SCAN's mean gap), two each way, so a search can miss a lower form. In cells four times as large, relaxed again in r²SCAN at the lower cutoff and with no new search, 55 formation energies moved by 0.13 eV, and 39 levels by 0.12 (root mean squares; both about 9% of that gap). Those of charged added O, of two holes and of two trapped electrons moved by up to 0.5. At the same structures, 16 r²SCAN levels differed in VASP by 0.04 eV, and 47 formation energies by 0.08 (root mean squares; 3 and 6% of that gap). From each method's conduction edge, 27 two-electron levels of added O, and of N, F or Cl in an O's place, lay on average 0.60 eV higher in r²SCAN than in the RPA with G₀W₀'s edge, and 0.42 higher in HSE06 (20 and 14% of G₀W₀'s gap). DD-PBE0's and HISS's differed from the RPA's by 2 and 4% of it (root mean squares).", "lab_check": "No energy or level of this defect in an amorphous film was compared with a measurement, so those and their trends with composition are unchecked. In crystals, the enthalpies of making Zn₃N₂, GaN and InN from their metals' oxides and N₂, with O₂ given off, were compared with measured ones, at 298 K and with r²SCAN's harmonic modes. HSE06's were 8% too low (0.39 eV for each N; a root mean square), which misses our bar of 0.2 eV, DD-PBE0's 8%, r²SCAN's 6% and HISS's 3%. HSE06's changes between metals were off by 22% of the measured changes, within our bar of 50%. In crystalline ZnO, the (0/−1) level's depth under the conduction edge was compared with a measured optical threshold. HSE06's was 45% too shallow (0.95 eV), which misses our bar of 0.3 eV, r²SCAN's 72%, DD-PBE0's 30% and HISS's 27%, though a threshold can overstate a level's depth. There HSE06 puts most of the neutral form's hole on N, as is observed. The level's change between oxides is unchecked. HSE06's gap of amorphous InGaZnO₄ is 21% under measured ones, and DD-PBE0's and HISS's are 8 to 9% over.", "cell": {"atoms": "In36 Ga24 Zn12 O102", "side_Å": 12.99, "film's_density_g/cm³": 6.15}, "site": "cell 3, site 141 (In2GaZn), an O that was chosen at random, apart from its cell's others", "that_O_in_the_perfect_film": {"its_metals_(and_how_many_O_each_has)": "Ga at 1.89 Å (4 O), Zn at 1.94 Å (4 O), In at 2.18 Å (6 O), In at 2.49 Å (6 O)", "Bader_charge_e": -1.31, "electron's_potential_energy_over_the_mean_at_O_eV": -0.19, "atoms_within_3.5_Å_of_it_xyz": "O 0.00 0.00 0.00; Ga 1.32 0.12 -1.34; Zn -1.92 0.03 -0.28; In 0.60 -1.82 1.04; In 0.15 1.34 2.10; O 2.53 -0.80 -0.23; O -0.26 -0.73 2.68; O 1.69 1.92 -1.21; O -1.96 -1.09 -1.93; O -2.14 2.05 -0.48; O 2.20 1.36 1.56; In -0.39 2.80 -1.35; O -0.34 1.25 -2.94; O -1.34 -2.88 0.71; O -3.02 -0.60 1.23; O 0.96 -3.10 -0.83; O 0.44 3.22 0.90; O 1.54 -0.76 -2.93"}, "cell's_gap_eV": {"r²SCAN": 1.45, "HSE06": 2.5, "DD-PBE0": 3.36, "HISS": 3.44, "HSE06, relaxed": 2.59}, "calculated_static_permittivity_in_the_correction": 14.0, "charges": [{"charge": "+1", "starting_structures": "33, of which 1 shared their charge with a band, or had no bond to hold it", "it_is": "N bonded to an O", "bonds": ["O–N at 1.535 Å"], "its_anions": [{"atom": "O", "its_metals_(and_how_many_O_each_has)": "Ga at 1.97 Å (4 O), In at 2.58 Å (6 O)", "Bader_charge_e": -0.9}, {"atom": "N", "its_metals_(and_how_many_O_each_has)": "Zn at 1.92 Å (3 O), Ga at 1.93 Å (4 O), In at 2.31 Å (5 O)", "Bader_charge_e": -0.92}], "from_the_chosen_site_Å": 1.84, "film's_change": {"furthest_move": "O by 0.74 Å", "move_over_0.5_Å": "2 O", "bonds_made": "1 Zn–O"}, "atoms_within_3.5_Å_xyz": "O -0.39 -0.32 -0.58; N 0.39 0.32 0.58; Zn -1.15 1.14 1.38; Ga 2.03 1.01 -0.17; Ga -0.78 1.05 -1.93; O 0.62 2.17 -1.60; In 1.39 -0.90 2.27; In -0.27 -2.80 0.11; O 1.84 -2.30 0.46; O -0.50 -2.10 2.14; O 2.55 0.11 -1.66; O -2.95 0.81 0.22; In -3.07 -1.02 -0.76; O 3.18 0.14 1.14; O -1.25 3.08 0.97", "its_own_atoms'_wavenumbers_cm⁻¹": [748, 684, 518, 384, 305, 286], "highest_filled_Kohn–Sham_level,_where_it's_over_the_valence_edge_and_lies_at_the_defect,_from_the_conduction_edge_eV": {"r²SCAN": -1.28, "HSE06": -2.22, "DD-PBE0": -3.07, "HISS": -3.13, "HSE06, relaxed": -2.17}, "formation_energy_eV": {"r²SCAN": 5.61, "HSE06": 5.74, "DD-PBE0": 6.14, "HISS": 6.47, "HSE06, relaxed": 5.78}, "of_which_the_images'_correction_in_r²SCAN_eV": 0.1, "to_add_for_a_free_energy_eV": {"against": "1 bar of N₂ and 0.2 bar of O₂"}}, {"charge": "0", "starting_structures": "8, of which 1 shared their charge with a band, or had no bond to hold it", "its_anions": [{"atom": "N", "its_metals_(and_how_many_O_each_has)": "Ga at 1.90 Å (3 O), Zn at 1.92 Å (3 O), In at 2.15 Å (4 O)", "Bader_charge_e": -1.18, "spin": 0.73}], "atoms_with_at_least_0.1_of_the_hole's_spin": [{"atom": "N", "its_metals_(and_how_many_O_each_has)": "Ga at 1.90 Å (3 O), Zn at 1.92 Å (3 O), In at 2.15 Å (4 O)", "Bader_charge_e": -1.18, "spin": 0.73, "is_the_defect's_own_atom": true}], "from_the_chosen_site_Å": 0.26, "film's_change": {"furthest_move": "O by 0.16 Å"}, "atoms_within_3.5_Å_xyz": "N 0.00 0.00 0.00; Ga 1.41 0.31 -1.23; Zn -1.90 0.29 -0.08; In 0.60 -1.65 1.24; O 2.68 -0.53 -0.15; O -1.93 -0.85 -1.75; In 0.15 1.65 2.37; O -0.24 -0.44 2.85; O 1.70 2.13 -1.05; O -2.12 2.29 -0.32; O 1.01 -2.93 -0.69; O 2.15 1.57 1.73; O -1.33 -2.75 0.91; O -0.31 1.48 -2.82; In -0.37 3.00 -1.21; O 1.62 -0.55 -2.82; O -3.01 -0.40 1.40", "formation_energy_eV": {"r²SCAN": 4.76, "HSE06": 4.79, "DD-PBE0": 4.79, "HISS": 4.82, "HSE06, relaxed": 4.78}}, {"charge": "−1", "starting_structures": "22", "it_is": "a nitride ion", "its_anions": [{"atom": "N", "its_metals_(and_how_many_O_each_has)": "Ga at 1.89 Å (3 O), Zn at 1.91 Å (3 O), In at 2.14 Å (4 O), In at 2.24 Å (5 O)", "Bader_charge_e": -1.56}], "from_the_chosen_site_Å": 0.11, "film's_change": {"furthest_move": "O by 0.18 Å"}, "atoms_within_3.5_Å_xyz": "N 0.00 0.00 0.00; Ga 1.29 0.10 -1.38; Zn -1.87 0.01 -0.35; In 0.53 -1.85 0.95; In 0.14 1.23 1.86; O 2.63 -0.79 -0.43; O -0.33 -0.86 2.69; O 1.70 1.92 -1.34; O 2.26 1.36 1.43; O -2.18 2.05 -0.61; O -2.01 -1.09 -2.04; In -0.39 2.75 -1.45; O -3.06 -0.63 1.11; O 0.45 3.22 0.79; O -1.40 -2.99 0.63; O -0.39 1.26 -3.10; O 0.94 -3.14 -0.97; O 1.50 -0.74 -3.02; O -1.91 1.70 2.37", "its_own_atoms'_wavenumbers_cm⁻¹": [716, 569, 462], "highest_filled_Kohn–Sham_level,_where_it's_over_the_valence_edge_and_lies_at_the_defect,_from_the_conduction_edge_eV": {"r²SCAN": -0.89, "HSE06": -1.82, "DD-PBE0": -2.66, "HISS": -2.64, "HSE06, relaxed": -1.91}, "formation_energy_eV": {"r²SCAN": 4.08, "HSE06": 3.84, "DD-PBE0": 3.49, "HISS": 3.62, "HSE06, relaxed": 3.79}, "of_which_the_images'_correction_in_r²SCAN_eV": 0.11, "to_add_for_a_free_energy_eV": {"against": "1 bar of N₂ and 0.2 bar of O₂", "100 °C": -0.04}}], "between_the_charges'_forms_in_r²SCAN_Å": {"+1 and 0": 1.6, "+1 and −1": 1.9, "0 and −1": 0.3}, "levels_from_the_conduction_edge_eV": {"(+1/−1)": {"r²SCAN": -0.76, "HSE06": -0.95, "DD-PBE0": -1.33, "HISS": -1.42, "HSE06, relaxed": -0.99}, "(+1/0)": {"r²SCAN": -0.85, "HSE06": -0.95, "DD-PBE0": -1.35, "HISS": -1.65, "HSE06, relaxed": -1.0}, "(0/−1)": {"r²SCAN": -0.68, "HSE06": -0.95, "DD-PBE0": -1.3, "HISS": -1.2, "HSE06, relaxed": -0.99}}, "those_levels_over_the_valence_edge_eV": {"(+1/−1)": {"r²SCAN": 0.68, "HSE06": 1.55, "DD-PBE0": 2.03, "HISS": 2.01, "HSE06, relaxed": 1.6}, "(+1/0)": {"r²SCAN": 0.6, "HSE06": 1.55, "DD-PBE0": 2.0, "HISS": 1.79, "HSE06, relaxed": 1.6}, "(0/−1)": {"r²SCAN": 0.77, "HSE06": 1.55, "DD-PBE0": 2.06, "HISS": 2.23, "HSE06, relaxed": 1.6}}, "correlation_energy_U,_the_second_electron's_level_less_the_first's_eV": {"r²SCAN": 0.17, "HSE06": 0.0, "DD-PBE0": 0.05, "HISS": 0.44, "HSE06, relaxed": 0.0}, "stablest_of_these_charges_at_the_conduction_edge,_before_any_hop": {"r²SCAN": "−1", "HSE06": "−1", "DD-PBE0": "−1", "HISS": "−1", "HSE06, relaxed": "−1"}, "those_methods_agree_on_it": true, "formation_energy_of_this_site's_bare_vacancy,_before_any_settling_elsewhere,_by_charge_eV": {"+2": {"r²SCAN": 3.78, "HSE06": 3.91, "DD-PBE0": 4.69, "HISS": 5.06, "HSE06, relaxed": 4.01}, "0": {"r²SCAN": 4.1, "HSE06": 3.87, "DD-PBE0": 3.92, "HISS": 4.36, "HSE06, relaxed": 3.87}}, "energy_of_filling_it_from_½N₂,_with_electrons_at_the_conduction_edge_eV": {"from charge 0 to −1": {"r²SCAN": -0.03, "HSE06": -0.03, "DD-PBE0": -0.43, "HISS": -0.74, "HSE06, relaxed": -0.08}, "from charge +2 to −1": {"r²SCAN": 0.3, "HSE06": -0.08, "DD-PBE0": -1.2, "HISS": -1.44, "HSE06, relaxed": -0.22}}, "note_on_the_runs": "A run of rough relaxations has up to four, with the time of all and the steps of the longest.", "run_times": ["rough r²SCAN relaxations of a search, in our DFT code, 26 runs (174 atoms): 82 to 1,786 s each on 4 vCPUs (AMD EPYC, Intel Xeon).", "relaxations with a learned potential, and not DFT, 2 runs (174 atoms): 7 s each on one shared H100.", "r²SCAN relaxation and single point, in our DFT code, 4 runs (174 atoms): 190 to 616 s each on 8 vCPUs (AMD EPYC, Intel Xeon).", "single points in HSE06, DD-PBE0, HISS, with the search for lower states, in our DFT code, 3 runs (174 atoms): 44 to 104 s each on one H100.", "HSE06 relaxation and single point, in our DFT code, 3 runs (174 atoms): 24 to 50 s each on one H100.", "r²SCAN force constants by finite differences, in our DFT code, 3 runs (174 atoms): 163 to 887 s each on 8 vCPUs (AMD EPYC, Intel Xeon).", "the molecule N₂ in each method, with its modes, in our DFT code (2 atoms): 489 s on 8 vCPUs (Intel Xeon).", "the molecule O₂ in each method, in our DFT code (2 atoms): 291 s on 8 vCPUs (AMD EPYC).", "rough r²SCAN relaxations of a search, in our DFT code (174 atoms): 66 s on 8 vCPUs (AMD EPYC).", "single points in HSE06, DD-PBE0, HISS, with the search for lower states, in our DFT code (174 atoms): 47 s on one H200.", "HSE06 relaxation and single point, in our DFT code (174 atoms): 20 s on one H200.", "single points in r²SCAN, HSE06, DD-PBE0, HISS, with the search for lower states, in our DFT code (174 atoms): 126 s on one H200.", "single points in HSE06, with the search for lower states, in our DFT code (174 atoms): 36 s on one H200."]}